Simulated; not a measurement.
{"formula": "MgMnP2O7", "space_group": "P-1", "property": "refractive index and optical absorption", "method": {"name": "r²SCAN+U by independent particles, moved to HSE06's gap, without excitons, local fields, phonons or spin–orbit coupling", "program": "dft", "known_error": "We have no test on magnets, and in our tests on 54 other crystals with direct gaps over 1.2 eV, it missed the refractive index measured below the gap by 3% on average."}, "notes": ["In a magnet one shift for all transitions is crude, and those within an ion's own shell, which colour many such crystals, are missing.", "The onsets share the error of HSE06's gap. We have no test on such salts of divalent manganese, and in our tests on ten ionic halides without moments, to which it gave 4 to 6 eV, HSE06 was 1.1 to 2.6 eV narrower than the measured band gap.", "The remaining notes are on the crystal's structure and ground state.", "In our tests on oxides of divalent Mn or Ni, the gap in r²SCAN with a U was mostly too narrow, by up to 1.8 eV.", "r²SCAN+U can choose the wrong magnetic order, or give one to a crystal that really has none."], "structure": {"cell": {"a": 6.266, "b": 6.639, "c": 6.914, "alpha": 78.69, "beta": 63.72, "gamma": 80.48}, "sites": [["Mg", "2i", 0.2, 0.16, 0.3731], ["Mn", "2i", 0.3919, 0.3124, 0.723], ["P", "2i", 0.1413, 0.6336, 0.1965], ["P", "2i", 0.2617, 0.8255, 0.7443], ["O", "2i", 0.0866, 0.7574, 0.9916], ["O", "2i", 0.0961, 0.927, 0.6386], ["O", "2i", 0.1097, 0.3405, 0.6188], ["O", "2i", 0.2221, 0.4129, 0.1513], ["O", "2i", 0.3162, 0.7509, 0.2134], ["O", "2i", 0.4054, 0.6353, 0.6445], ["O", "2i", 0.4355, 0.9689, 0.7343]], "relaxed_in": "r²SCAN+U (U = 1.7 eV on Mn)", "starting_structure": "a calculated one from the Materials Project"}, "values": {"refractive_index_at_long_wavelengths": 1.65, "electronic_permittivity": 2.71, "refractive_index_at_589_nm": 1.66, "refractive_index_at_589_nm_by_polarisation": {"at 26° from c": 1.64, "at 37° from b": 1.66, "at 27° from a": 1.67}, "birefringence_at_long_wavelengths": 0.026, "birefringence_at_589_nm": 0.027, "abbe_number": 72, "onset_of_direct_absorption_at_1_per_μm_eV": 6.0, "onset_above_band_gap_eV": 0.75, "onset_of_direct_absorption_at_10_per_μm_eV": 7.85, "direct_absorption_at_589_nm_per_μm": 0, "efficiency_of_an_ideal_solar_cell_0.5_μm_thick_by_direct_absorption_percent": 0.0}, "ground_state": {"method": "r²SCAN+U", "program": "dft", "energy_above_hull_meV_per_atom": 40, "magnetic_order": "antiferromagnetic"}, "notes_on_the_results": {"notes": ["Every transition is moved up by 1.06 eV, which makes the least direct gap 5.26 eV, as in HSE06. That is also its band gap, to within 0.02 eV.", "The transition across r²SCAN+U's least direct gap is forbidden or nearly so: its Kane energy 2|p|²/m is under 0.01 eV. The first transition at that point whose mean Kane energy is 1 eV or more lies 2.67 eV higher.", "Direct absorption that is under 1 per μm, but can still matter in a thick piece, begins at the least direct gap of 5.26 eV.", "Some polarisation reaches 1 per μm at 5.98 eV, and at 6.50 eV all of them do, a spread of 0.52 eV. The first polarisation lies nearly perpendicular to the ac plane and the last at 8° from c, 80° apart. In between, the strongest absorption falls back to 1.6 per μm, at 6.19 eV.", "The remaining notes are on the crystal's structure and ground state.", "The crystal lies 40 meV per atom above another structure of this formula, one from the Materials Project in space group C2."]}, "run_times": {"this_property": ["HSE06 single point with band energies (44 atoms, 12 k-points, bands at 7 k-points, spin-polarised): 75 s on 16 vCPUs (AMD EPYC).", "r²SCAN+U single point with independent-particle optics (44 atoms, 90 k-points, 290 bands, k·p interpolation between the k-points, spin-polarised): 3.6 min on 16 vCPUs (AMD EPYC).", "r²SCAN+U single point with independent-particle optics (44 atoms, 90 k-points, 1 k-point for the optics, 90 empty bands, spin-polarised): 81 s on 16 vCPUs (AMD EPYC).", "Together these used 99 vCPU-minutes."]}}